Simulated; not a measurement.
{"formula": "La2In3Ga", "space_group": "Fmmm", "property": "optical response and colour of a metal", "method": {"name": "r²SCAN", "program": "dft", "known_error": "In our tests on 21 metals, its reflectance near 633 nm missed the measured one by 4 percentage points in the median, but by 19 to 28 in copper, TiN and AuAl₂, and in an earlier test by 38 in VN."}, "notes": ["The spectrum is that of independent particles, without local fields or spin–orbit coupling. The free electrons' damping isn't calculated, but taken as 0.1 eV. The transitions between bands are smeared by 0.1 eV, and their lifetimes, which would smooth peaks and dips, are left out.", "A reflectance is a flat surface's at normal incidence, and the colour is that of its mirror reflection in daylight. They and ε are means over polarisations. The film is free-standing and has that mean ε, and the sunlight is AM1.5G. The sphere is far smaller than the wavelength, and a value for a range is a mean over photon energy. The dip is the lowest clear local minimum from 390 to 750 nm, and its place is only rough.", "r²SCAN misplaces the f levels of La, so the transitions from or to them are unreliable.", "The lowest plasmon is taken as the first energy at which ε₁ rises through zero with an ε₂ under 2, or under 5 if that zero is sharp. The strongest peak of energy loss can lie far higher. Over 8 eV ε₁ often grazes zero, so the plasmon can be many eV wide, and another zero could have counted. Its energy hasn't been tested against measurement."], "caution": "The crystal's structure or ground state is in some doubt; see the notes after the results.", "values": {"unscreened_plasma_energy_of_free_electrons_eV": 3.48, "least_unscreened_plasma_energy_over_polarisations_eV": 2.95, "polarisation_of_plasmon_and_onset": "along b", "lowest_plasmon_eV": 11.86, "interband_onset_eV": null, "reflectance_percent": {"450 nm": 48, "550 nm": 43, "633 nm": 46, "650 nm": 47}, "permittivity_at_633_nm": {"ε1": 2.6, "ε2": 15}, "dip_in_reflectance": {"wavelength_nm": 520, "reflectance_percent": 42}, "interband_ε2": {"0.5 eV": 11, "0.75 eV": 8.1, "1 eV": 14, "1.25 eV": 29, "1.5 eV": 29, "2 eV": 15, "3 eV": 15, "5 eV": 8.6}, "colour_CIELAB": {"L*": 72, "a*": 4, "b*": -3, "C*": 6}, "sunlight_absorbed_by_an_opaque_piece_percent": 50, "daylight_through_a_10_nm_film_percent": 31, "width_of_hyperbolic_range_eV": 0.0, "absorption_of_a_small_sphere_in_water_um2_per_um3": {"400 to 700 nm": 15, "700 to 1350 nm": 4.9}, "mean_interband_ε2_from_800_to_2500_nm": 19}, "structure": {"cell": {"a": 9.079, "b": 9.294, "c": 16.098}, "sites": [["La", "8f", 0.25, 0.25, 0.25], ["La", "8g", 0.2496, 0, 0], ["In", "8i", 0, 0, 0.1711], ["In", "16m", 0, 0.2432, 0.4143], ["Ga", "8i", 0, 0, 0.3332]], "relaxed_in": "r²SCAN", "starting_structure": "a calculated one from the Alexandria database"}, "ground_state": {"method": "r²SCAN", "program": "dft", "energy_above_hull_meV_per_atom": 39, "magnetic_order": "none"}, "notes_on_the_results": {"notes": ["The free electrons' plasma energy is 3.48 eV (2.9 along a, 3.8 along b and 3.6 along c). The plasmon is given for light polarised along b, where the crystal conducts best. That polarisation's ε₁ first rises through zero at 0.71 eV, but with an ε₂ of 12 that is too damped to count as a plasmon. The lowest zero that is sharp, or has little loss, is the plasmon at 11.86 eV.", "Up to 8 eV, the mean ε₂ of the transitions between bands has local peaks of 38 at 1.4 eV and 17 at 2.7 eV. For light polarised along b, the ε₂ of the transitions between bands is already over 1 at 0.3 eV, the lowest energy that is looked at, so no onset is given. A clear window, in which it stays under 1 just above the plasmon, is looked for only where the plasmon lies under 5 eV.", "At 633 nm, depending on the polarisation, it reflects 43% along a, 48% along b and 48% along c, a contrast of 5 points.", "The absorption of a small sphere of it in water has no strong, clear peak between 0.5 and 5 eV, but rises to 57 μm² per μm³ by 5 eV. The sphere's plasmon needs ε₁ near −3.5 and a small ε₂.", "From 2.87 eV to 3.80 eV, ε₁ is negative for one polarisation and positive for another, and that is the widest of several such stretches. But to count as hyperbolic it has to be larger in size than ε₂ in both, and no such range is 0.05 eV wide. Within that stretch it comes nearest at 3.16 eV, where ε is 3.3 + 12i along a, −3.2 + 14i along b and −3.2 + 14i along c.", "The remaining notes are on the crystal's structure and ground state.", "The crystal's relaxation moved far from the starting structure."]}, "run_times": {"this_property": ["r²SCAN single point with independent-particle optics (12 atoms, 192 k-points, 48-point k-mesh for the optics, 217 bands, k·p interpolation between the k-points): 6.4 min on 4 vCPUs (Intel Xeon)."]}}